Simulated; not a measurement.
{"formula": "Ti2Ag", "space_group": "Cmcm", "property": "relaxed structure and formation energy", "method": {"name": "r²SCAN", "program": "dft", "known_error": "On alloys and other crystals with few anions or none in our tests, it missed measured formation enthalpies by 0.05 eV per atom and volumes by 1.5% on average. Its competing phases and elements may have used any of our builds. Put on one zero, their energies agreed within 0.13 meV per atom in nine of ten, but about one magnetic run in fifty ended in another state."}, "notes": ["A learned potential took the relaxation's first steps, and DFT finished it. No distortion of lower symmetry was looked for, except any that an order of spins or orbitals brings, so the crystal may be unstable against one.", "The hull is built from a list of measured and predicted phases of these elements, in the same method. Most of those were relaxed by a learned potential and then loosely by DFT, which in a few left the potential's cell as it was.", "In our tests the cohesive energies of 22 transition metals missed by 0.4 eV per atom on average, and a compound carries its elements' errors in proportion.", "The states at the Fermi level are averaged over about 0.1 eV.", "A label such as Ti1 counts that element's sites, in the structure's order.", "The formation energy is relative to ω-Ti (lower in r²SCAN than its usual form) and fcc Ag.", "r²SCAN can give a metal moments that are too large, or that the real one lacks, and can choose the wrong order."], "structure": {"cell": {"a": 2.835, "b": 15.311, "c": 4.748}, "sites": [["Ti", "4c", 0, 0.1166, 0.25], ["Ti", "4c", 0, 0.7787, 0.25], ["Ag", "4c", 0, 0.4479, 0.25]], "relaxed_in": "r²SCAN", "before_relaxation": {"source": "a calculated one from the Open Quantum Materials Database", "space_group": "Cmcm", "cell": {"a": 2.814, "b": 15.126, "c": 4.765}, "sites": [["Ti", "4c", 0, 0.1187, 0.25], ["Ti", "4c", 0, 0.7759, 0.25], ["Ag", "4c", 0, 0.4469, 0.25]]}}, "values": {"formation_energy_eV_per_atom": 0.019, "energy_above_hull_meV_per_atom": 63, "cohesive_energy_eV_per_atom": 4.06, "band_gap_eV": 0.0, "states_at_fermi_level_per_eV_per_atom": 0.83, "unenhanced_sommerfeld_coefficient_mJ_per_K2_per_mol_of_atoms": 1.96, "density_g_per_cm3": 6.56, "volume_Å3_per_atom": 17.17, "magnetic_order": "antiferromagnetic", "kind_of_order_is_decided_in_this_method": true, "net_moment_μB_per_formula_unit": 0.0, "dimensions_of_bonding": 3, "is_polar": false, "nearest_neighbours_Å": {"Ag–Ag": 2.84, "Ti–Ti": 2.84}, "neighbours": {"Ti1": "6 Ti (2 at 2.84 and 4 at 2.86 Å) and 6 Ag (4 at 2.94 and 2 at 2.95 Å) [anticuboctahedron]", "Ti2": "10 Ti (2 at 2.84, 4 at 2.86 and 4 at 2.90 Å) and 2 Ag at 2.95 Å [anticuboctahedron]", "Ag": "4 Ag (2 at 2.84 and 2 at 2.86 Å) and 8 Ti (4 at 2.94 and 4 at 2.95 Å) [anticuboctahedron]"}, "lowest_mixture_of_other_formulas": [{"formula": "Ti4Ag3", "space_group": "I4/mmm", "share_of_atoms": 0.778, "formation_energy_eV_per_atom": -0.049, "structure_is_by_analogy": true}, {"formula": "Ti", "share_of_atoms": 0.222}], "energy_above_that_mixture_meV_per_atom": 57}, "measured": ["Measured on Ti2Ag (I4/mmm): formation enthalpy -6.901 kJ/mol (powder, direct synthesis calorimetry)."], "notes_on_the_results": {"notes": ["The crystal lies 63 meV per atom above another structure of this formula, one from the Materials Project in space group I4/mmm. That structure has a formation energy of −0.043 eV per atom and 17.1 Å³ per atom, and is listed with 3 atoms in its primitive cell. On its own mesh of k-points, that structure's gap is zero in r²SCAN. The Materials Project or the COD lists a sample in that space group."]}, "run_times": {"relaxation_and_ground_state": ["The learned potential PET-MAD, first guess at the structure, which DFT may not use (6 atoms): 12 s on 4 vCPUs (Intel Xeon).", "r²SCAN single point, 9 runs: from 10 s (6 atoms, 135 k-points, spin-polarised) to 54 s (12 atoms, 168 k-points, spin-polarised, light settings) on 4 vCPUs (Intel Xeon), summing to 3.9 min.", "r²SCAN single point, 7 runs (spin-polarised): from 13 s (6 atoms, 972 k-points) to 56 s (24 atoms, 96 k-points, light settings) on 16 vCPUs (Intel Xeon), summing to 3.1 min.", "r²SCAN relaxation, 3 runs (spin-polarised): from 14 s (6 atoms, 360 k-points, 6 steps) to 44 s (12 atoms, 486 k-points, 5 steps) on 16 vCPUs (Intel Xeon), summing to 79 s.", "r²SCAN single point with band energies (12 atoms, 486 k-points, bands at 208 k-points, spin-polarised): 43 s on 16 vCPUs (Intel Xeon).", "Together these used 99 vCPU-minutes."]}}